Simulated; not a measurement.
{"formula": "Li3Pd4Ge", "space_group": "I4/mmm", "property": "optical response and colour of a metal", "method": {"name": "r²SCAN", "program": "dft", "known_error": "In our tests on 21 metals, its reflectance near 633 nm missed the measured one by 4 percentage points in the median, but by 19 to 28 in copper, TiN and AuAl₂, and in an earlier test by 38 in VN."}, "notes": ["The spectrum is that of independent particles, without local fields or spin–orbit coupling. The free electrons' damping isn't calculated, but taken as 0.1 eV. The transitions between bands are smeared by 0.1 eV, and their lifetimes, which would smooth peaks and dips, are left out.", "A reflectance is a flat surface's at normal incidence, and the colour is that of its mirror reflection in daylight. They and ε are means over polarisations. The film is free-standing and has that mean ε, and the sunlight is AM1.5G. The sphere is far smaller than the wavelength, and a value for a range is a mean over photon energy.", "The lowest plasmon is taken as the first energy at which ε₁ rises through zero with an ε₂ under 2, or under 5 if that zero is sharp."], "structure": {"cell": {"a": 4.231, "c": 11.767}, "sites": [["Li", "2a", 0, 0, 0], ["Li", "4e", 0, 0, 0.2475], ["Pd", "8g", 0, 0.5, 0.1246], ["Ge", "2b", 0, 0, 0.5]], "relaxed_in": "r²SCAN", "starting_structure": "a calculated one from the Alexandria database"}, "values": {"unscreened_plasma_energy_of_free_electrons_eV": 5.33, "polarisation_of_plasmon_and_onset": "none, as they are those of the mean ε", "lowest_plasmon_eV": null, "interband_onset_eV": null, "reflectance_percent": {"450 nm": 56, "550 nm": 61, "633 nm": 59, "650 nm": 61}, "permittivity_at_633_nm": {"ε1": -6.4, "ε2": 16}, "interband_ε2": {"0.5 eV": 64, "0.75 eV": 44, "1 eV": 36, "1.25 eV": 28, "1.5 eV": 21, "2 eV": 16, "3 eV": 9.0, "5 eV": 4.4}, "plasmonic_quality_−ε1/ε2_at_633_nm": 0.41, "colour_CIELAB": {"L*": 82, "a*": -1, "b*": 4, "C*": 4}, "sunlight_absorbed_by_an_opaque_piece_percent": 34, "daylight_through_a_10_nm_film_percent": 28, "width_of_hyperbolic_range_eV": 0.0, "absorption_of_a_small_sphere_in_water_um2_per_um3": {"400 to 700 nm": 21, "700 to 1350 nm": 4.8}, "mean_interband_ε2_from_800_to_2500_nm": 36}, "ground_state": {"method": "r²SCAN", "program": "dft", "energy_above_hull_meV_per_atom": 0, "magnetic_order": "none"}, "notes_on_the_results": {"notes": ["The free electrons' plasma energy is 5.33 eV (5.4 across c and 5.3 along c). The mean ε₁ first rises through zero at 7.03 eV, but with an ε₂ of 2.8 that is too damped to count as a plasmon. With such a loss a zero counts only if its width is under a fifth of its energy, and this one's width is 5.58 eV. The mean ε has no plasmon up to 24 eV.", "Up to 8 eV, the mean ε₂ of the transitions between bands has a local peak of 68 at 0.4 eV. It is already over 1 at 0.3 eV, the lowest energy that is looked at, so no onset is given.", "The absorption of a small sphere of it in water has no strong, clear peak between 0.5 and 5 eV, but rises to 97 μm² per μm³ by 5 eV. The sphere's plasmon needs ε₁ near −3.5 and a small ε₂.", "From 6.60 eV to 7.30 eV, ε₁ is negative for one polarisation and positive for another, and that is the widest of several such stretches. But to count as hyperbolic it has to be larger in size than ε₂ in both, and no such range is 0.05 eV wide. Within that stretch it comes nearest at 6.99 eV, where ε is −0.14 + 2.8i across c and 0.16 + 2.9i along c."]}, "run_times": {"this_property": ["r²SCAN single point with independent-particle optics (8 atoms, 576 k-points, 103 bands, k·p interpolation between the k-points): 55 s on 4 vCPUs (Intel Xeon)."]}}